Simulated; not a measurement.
{"formula": "BaSrZnGa", "space_group": "R3m", "property": "Bader charges", "method": {"name": "r²SCAN+rVV10, with Bader's analysis of the density", "program": "our DFT code", "known_error": "In our tests on over 100 crystals, our DFT code's and VASP's mean charges of an element differed by 0.01 e in the median, and by about 0.3 e at most, in perchlorates, where our DFT code's match a calculation with all the electrons."}, "notes": ["A Bader charge is not an oxidation state: in a salt it's usually smaller, and in an alloy it also counts how the atoms share the space.", "Our own script averages the atoms' charges, and gives any maximum of the density on a bond between two like atoms of a non-metal or metalloid to those atoms.", "Electrons between the atoms, as in an electride, count as an atom's unless the density has a maximum there.", "The remaining notes are on the crystal's structure and ground state.", "r²SCAN+rVV10 can give a metal moments that are too large, or that the real one lacks, and can choose the wrong order."], "caution": "The crystal's structure or ground state is in some doubt; see the notes after the results.", "values": {"mean_charges_e": {"Ba": 0.87, "Sr": 0.9, "Zn": -0.63, "Ga": -1.13}, "mean_basin_volumes_Å3": {"Ba": 43.7, "Sr": 39.3, "Zn": 27.0, "Ga": 34.3}}, "structure": {"cell": {"a": 4.483, "c": 24.904}, "sites": [["Ba", "3a", 0, 0, 0], ["Sr", "3a", 0, 0, 0.1739], ["Zn", "3a", 0, 0, 0.4257], ["Ga", "3a", 0, 0, 0.7581]], "relaxed_in": "r²SCAN+rVV10", "starting_structure": "a calculated one from the Alexandria database"}, "ground_state": {"method": "r²SCAN+rVV10", "program": "our DFT code", "energy_above_hull_meV_per_atom": 15, "magnetic_order": "ferromagnetic", "kind_of_order_is_decided_in_this_method": false}, "notes_on_the_results": {"notes": ["The remaining notes are on the crystal's structure and ground state.", "The magnetic order is undecided, since no order with opposed spins was tried."]}, "run_times": {"this_property": ["Our DFT code, r²SCAN+rVV10 single point with Bader charges (4 atoms, 1,728 k-points, spin-polarised): 59 s on 16 vCPUs (AMD EPYC)."]}}